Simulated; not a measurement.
{"formula": "LaB4", "space_group": "P4/mbm", "property": "Bader charges", "method": {"name": "r²SCAN, with Bader's analysis of the density", "program": "our DFT code", "known_error": "In our tests on over 100 crystals, our DFT code's and VASP's mean charges of an element differed by 0.01 e in the median, and by about 0.3 e at most, in perchlorates, where our DFT code's match a calculation with all the electrons."}, "notes": ["A Bader charge is not an oxidation state: in a salt it's usually smaller, and in an alloy it also counts how the atoms share the space.", "Our own script averages the atoms' charges, and gives any maximum of the density on a bond between two like atoms of a non-metal or metalloid to those atoms.", "Electrons between the atoms, as in an electride, count as an atom's unless the density has a maximum there."], "values": {"mean_charges_e": {"La": 1.59, "B": -0.4}, "mean_basin_volumes_Å3": {"La": 19.1, "B": 9.3}}, "structure": {"cell": {"a": 7.321, "c": 4.188}, "sites": [["La", "4g", 0.1834, 0.6834, 0], ["B", "4e", 0, 0, 0.2064], ["B", "4h", 0.411, 0.911, 0.5], ["B", "8j", 0.0388, 0.1729, 0.5]], "relaxed_in": "r²SCAN", "starting_structure": "a measured one from the Crystallography Open Database"}, "ground_state": {"method": "r²SCAN", "program": "our DFT code", "energy_above_hull_meV_per_atom": 0, "magnetic_order": "none"}, "run_times": {"this_property": ["Our DFT code, r²SCAN single point with Bader charges (20 atoms, 384 k-points): 8 s on 16 vCPUs (AMD EPYC)."]}}